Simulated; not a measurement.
{"material": "amorphous B₆₀Si₂₁Na₁₉ oxide", "family": "silicate glasses and oxynitrides", "design": {"base": "B", "second": "Si", "second_percent": 21, "third": "Na", "third_percent": 19, "fourth": null, "fourth_percent": 0, "nitrogen": 0}, "nominal_atomic_percent": {"B": 24.84, "Na": 7.87, "O": 58.59, "Si": 8.7}, "method": "The learned potential PET-MAD-S 1.6 cooled 6 melts of about 102 atoms (starting temperature 3600 to 4500 K) at 98 to 120 K/ps, with its pressure corrected to DFT's, to 45% of their starting temperature, and then to 300 K in a few ps. r²SCAN+rVV10 then relaxed each glass's atoms and volume at 0 K. Springs kept the hot anions from pairing. So fast a quench leaves more disorder than a real glass has, and the composition may really crystallise or unmix. VASP then calculated the cells in r²SCAN+rVV10 at one k-point, without spin. A cell counts as relaxed if no force is over 0.15 eV/Å. A learned potential proposes how the ions follow a strain or a field, and directions in which it slides are pinned. That can leave one cell's modulus a fifth too high. The moduli are Voigt's averages, an upper bound. Neighbours are counted within 1.32 times the cation's usual distance to its three nearest anions, and their means are over the cations. The mean bond length averages each kind of bond's median. The formation energy is from the elements' crystals and molecules, whose runs had their own cutoff and k-meshes, with no correction. The electrons' responses are plain r²SCAN's. The spectrum is of independent electrons on a finer mesh, with the empty bands raised by HSE06's shift. Tauc's line is fitted where α is 30,000 to 200,000 per cm, and no gap is given where it ends well below the cells' lowest transitions. The index is at 633 nm, from ε∞ in a finite field, with that spectrum's dispersion.", "check_against_measurements": {"summary": "Against measurements on dense films and bulk glasses of oxides and oxynitrides, this method's mean error, and its root-mean-square error in a change, were: density 1% low and 5% (45 cases); Young's modulus 18% low and 21% (29 cases); index 1% high and 3% (34 cases); dielectric constant κ 3% low and 37% (76 cases); Tauc gap 13% low and 23% (31 cases, and 1 with no value). Over amorphous materials of all sorts, they were 1% high and 2% for 50 bond lengths, and 1% high and 13% for 53 coordination numbers. No formation energy or thermal conductivity was compared.", "properties": {"density": {"bar": "met", "least_change_taken_as_resolved": "12%"}, "Young's modulus": {"bar": "missed, with an error in a change of 21% (23% among films), against a bar of 11% and 64% for predicting no change", "least_change_taken_as_resolved": "26%"}, "refractive index": {"bar": "missed, with an error in a change of 4.1% among films, against a bar of 3.5% and 19% for predicting no change", "least_change_taken_as_resolved": "7%"}, "dielectric constant κ": {"bar": "missed, with an error in a change of 37% (45% among films), against a bar of 15% and 90% for predicting no change", "least_change_taken_as_resolved": "57%"}, "Tauc gap": {"bar": "missed, with an error in a change of 23%, against a bar of 9% and 39% for predicting no change", "least_change_taken_as_resolved": "26%"}, "mean bond length": {"bar": "missed, with an error in a change of 2.7% among films, against a bar of 2% and 22% for predicting no change", "least_change_taken_as_resolved": "4%"}, "mean coordination number": {"bar": "missed, with an error in a change of 13% (15% among films), against a bar of 10% and 69% for predicting no change", "least_change_taken_as_resolved": "17%"}}}, "density_g_per_cm3": {"mean": 2.121, "standard_error": 0.026, "cells": 6}, "youngs_modulus_gpa": {"mean": 36.012, "standard_error": 1.172, "cells": 6}, "refractive_index": {"mean": 1.471, "standard_error": 0.004, "cells": 4}, "static_dielectric_constant": {"mean": 4.708, "standard_error": 0.128, "cells": 4}, "tauc_gap_ev": {"mean": 7.031, "standard_error": 0.069, "cells": 4}, "mean_coordination": {"mean": 3.846, "standard_error": 0.036, "cells": 6}, "mean_bond_length_angstrom": {"mean": 1.739, "standard_error": 0.006, "cells": 6}, "formation_energy_ev_per_atom": {"mean": -2.602, "standard_error": 0.006, "cells": 6}, "reuss_lower_bound_on_youngs_modulus_gpa": 27.332, "neighbours": {"B": {"O": {"number": 3.158, "median_distance_angstrom": 1.381}}, "Na": {"O": {"number": 5.812, "median_distance_angstrom": 2.444}}, "O": {"B": {"number": 1.341, "median_distance_angstrom": 1.381}, "Na": {"number": 0.779, "median_distance_angstrom": 2.444}, "Si": {"number": 0.598, "median_distance_angstrom": 1.622}}, "Si": {"O": {"number": 4.038, "median_distance_angstrom": 1.622}}}, "spectrum": {"note": "Near and below the gap it includes the defect states that so fast a quench leaves.", "photon_energy_ev": [6.0, 6.5, 7.0, 7.5, 8.0, 8.5, 9.0, 9.5, 10.0], "epsilon_2": [0.008, 0.021, 0.047, 0.099, 0.191, 0.404, 0.698, 1.14, 1.54]}, "notes_on_the_results": {"remarks": ["HSE06's highest filled and lowest empty levels at Γ, which may be a defect's, lie 5.54, 5.77, 5.74, 5.72 eV apart in the cells. It puts the six levels on each side of the gap 1.07 eV further apart, on average, than r²SCAN does.", "Tauc's line is fitted to the cells' mean r²SCAN spectrum of independent electrons, raised by that much, where α is 30,000 to 200,000 cm⁻¹. α first reaches 10,000 cm⁻¹ at 6.95 eV and 100,000 cm⁻¹ at 8.55 eV.", "The cells' own indices are 1.468, 1.471, 1.481, 1.465, and those cells' mean density is 2.084 g/cm³."]}, "run_times": ["melt and quench on the learned potential PET-MAD-S 1.6 (with VASP's single points, to correct its pressure), 6 runs (96 to 104 atoms): 5,805 to 12,353 s each on 4 vCPUs (AMD EPYC, Intel Xeon).", "r²SCAN+rVV10 relaxation in VASP, 6 runs (96 to 104 atoms): 871 to 3,485 s each on 16 vCPUs (AMD EPYC, Intel Xeon).", "r²SCAN response to a field in VASP, 4 runs (99 to 104 atoms): 1,269 to 1,966 s each on 16 vCPUs (AMD EPYC, Intel Xeon).", "r²SCAN response to a field in VASP (again, by damped steps, as the Born charges had missed their sum rule) (104 atoms): 1,589 s on 16 vCPUs (Intel Xeon).", "r²SCAN+rVV10 force constants in VASP, 4 runs (99 to 104 atoms): 961 to 1,463 s each on 16 vCPUs (AMD EPYC).", "r²SCAN+rVV10 elastic constants in VASP, 6 runs (96 to 104 atoms): 1,366 to 3,454 s each on 16 vCPUs (AMD EPYC, Intel Xeon).", "HSE06 levels in VASP, 4 runs (99 to 104 atoms): 116 to 213 s each on 16 vCPUs (AMD EPYC).", "r²SCAN optical spectrum in VASP, 4 runs (99 to 104 atoms): 530 to 1,034 s each on 16 vCPUs (AMD EPYC, Intel Xeon)."]}